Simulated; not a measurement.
{"formula": "Fr2KYbF6", "space_group": "Fm-3m", "property": "relaxed structure and formation energy", "method": {"name": "r²SCAN", "program": "our DFT code", "known_error": "On oxides and halides in our tests, it missed measured formation enthalpies by 0.07 eV per atom and volumes by 1% on average."}, "notes": ["A learned potential took the relaxation's first steps, and DFT finished it. No distortion of lower symmetry was looked for, except any that an order of spins or orbitals brings, so the crystal may be unstable against one.", "The values with spin–orbit coupling rest on a further run, with no atom moved and the spins started along c. All the others leave it out. In our tests on six compounds, our DFT code and VASP differed by 0.01 eV per atom on average in the coupling's effect on the formation energy.", "The hull is built from a list of measured and predicted phases of these elements, in the same method. Most of those were relaxed by a learned potential and then loosely by DFT, which in a few left the potential's cell as it was.", "The formation energy is relative to bcc Fr (a calculated form, as the solid has never been made), bcc K, fcc Yb and F₂ molecules.", "Our list of phases has no other structure of this formula, so none was compared.", "Nearly all the compounds of Fr from which the hull is built are copies of like elements' compounds, so a missing competing phase is likelier than usual.", "r²SCAN binds trivalent Yb too weakly, by about 0.6 eV for each Yb atom beyond its usual error, and divalent YbCl₂ by 0.4, in our tests against measurement. It also puts Yb's filled 4f levels too high, which narrows the gap of a compound of divalent Yb or closes it.", "Francium has no stable isotope, so this crystal is radioactive.", "Beside the open 4f shell of trivalent Ce, Eu or Yb, the gap in r²SCAN usually opens at the 4f levels, and was 4 to 8 times too narrow in our tests on five oxides.", "With spin–orbit coupling a gap in r²SCAN is usually too narrow, so it needn't be nearer the real one than the gap without.", "r²SCAN can choose the wrong magnetic order, or give one to a crystal that really has none."], "caution": "Some of these results are doubtful; see the notes after them.", "values": {"formation_energy_eV_per_atom": -3.452, "energy_above_hull_meV_per_atom": 0, "band_gap_eV": 1.21, "gap_is_direct": false, "least_direct_gap_eV": 1.23, "density_g_per_cm3": 6.07, "volume_Å3_per_atom": 21.11, "magnetic_order": "ferromagnetic", "kind_of_order_is_decided_in_this_method": false, "net_moment_μB_per_formula_unit": 1.0, "formation_energy_with_spin_orbit_eV_per_atom": -3.464, "band_gap_with_spin_orbit_eV": 0.9, "dimensions_of_bonding": 3, "is_polar": false, "nearest_neighbours_Å": {"Yb–F": 2.14, "K–F": 2.58, "Fr–F": 3.35}, "neighbours": {"Fr": "12 F at 3.35 Å [FrF₁₂ cuboctahedron]", "K": "6 F at 2.58 Å [KF₆ octahedron]", "Yb": "6 F at 2.14 Å [YbF₆ octahedron]", "F": "1 Yb at 2.14 Å, 1 K at 2.58 Å and 4 Fr at 3.35 Å"}, "lowest_mixture_of_other_formulas": [{"formula": "Fr3YbF6", "space_group": "Fm-3m", "share_of_atoms": 0.5, "formation_energy_eV_per_atom": -3.365, "structure_is_by_analogy": true}, {"formula": "K2YbF5", "space_group": "Pnma", "share_of_atoms": 0.4, "formation_energy_eV_per_atom": -3.611, "structure_is_by_analogy": true}, {"formula": "FrF", "space_group": "Fm-3m", "share_of_atoms": 0.1, "formation_energy_eV_per_atom": -2.761, "structure_is_by_analogy": true}], "energy_above_that_mixture_meV_per_atom": -50}, "structure": {"cell": {"a": 9.452}, "sites": [["Fr", "8c", 0.25, 0.25, 0.25], ["K", "4a", 0, 0, 0], ["Yb", "4b", 0.5, 0.5, 0.5], ["F", "24e", 0.2735, 0, 0]], "relaxed_in": "r²SCAN", "before_relaxation": {"source": "a guess, made by putting other elements into another crystal's structure, with its cell estimated from like compounds, by learned potentials and a fit to DFT's volumes", "space_group": "Fm-3m", "cell": {"a": 9.49}, "sites": [["Fr", "8c", 0.25, 0.25, 0.25], ["K", "4a", 0, 0, 0], ["Yb", "4b", 0.5, 0.5, 0.5], ["F", "24e", 0.2714, 0, 0]]}}, "notes_on_the_results": {"notes": ["The lowest orders that were compared lie within 1 meV per magnetic atom of each other, so in this method the crystal would order only below about 10 K, if at all, unless other pairs of spins couple more strongly.", "The relaxed crystal is itself among the listed phases, one built by analogy with a form of Cs₂KYF₆.", "The magnetic order is undecided, since the lowest states are too close to rank with confidence.", "A distortion to a lower symmetry shifts atoms by up to 0.02 Å, which is averaged out in the structure that is given.", "The band gap is indirect, from Γ to L. Both edges of the gap belong to the minority spin. The least direct gap within one spin lies at L."]}, "run_times": {"relaxation_and_ground_state": ["The learned potential PET-MAD, first guess at the structure, which DFT may not use (10 atoms): 8 s on 4 vCPUs (AMD EPYC).", "Our DFT code, r²SCAN single point, 16 runs: from 12 s (10 atoms, 5×5×5 k-mesh, light settings) to 76 s (10 atoms, 6×6×6 k-mesh, spin-polarised) on 4 vCPUs, summing to 9.5 min.", "Our DFT code, r²SCAN single point, 6 runs (20 atoms, spin-polarised): from 17 s (64 k-points, light settings) to 99 s (256 k-points) on 16 vCPUs, summing to 5.4 min.", "Our DFT code, r²SCAN relaxation, 5 runs (spin-polarised): from 29 s to 2.8 min (both of those: 20 atoms, 108 k-points, 2 steps) on 16 vCPUs, summing to 6.5 min.", "Our DFT code, r²SCAN relaxation (10 atoms, 50 k-points, spin-polarised, 8 steps): 74 s on 4 vCPUs (AMD EPYC).", "Our DFT code, r²SCAN single point with band energies (10 atoms, 6×6×6 k-mesh, bands at 32 k-points, spin-polarised): 26 s on 16 vCPUs (AMD EPYC).", "Our DFT code, r²SCAN single point with band energies, 2 runs (10 atoms, bands at 11 k-points, spin-polarised): 16 s (3×3×3 k-mesh) and 41 s (6×6×6 k-mesh) on 4 vCPUs (AMD EPYC).", "Our DFT code, r²SCAN+SOC single point with band energies (10 atoms, 3×3×3 k-mesh, bands at 11 k-points): 10 min on 4 vCPUs (Intel Xeon).", "Our DFT code, r²SCAN+SOC single point with band energies (10 atoms, 3×3×3 k-mesh, with a search for the band edges over many further k-points): 1.9 min on 16 vCPUs (AMD EPYC).", "Together these used 5.3 vCPU-hours."]}}